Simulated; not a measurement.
{"formula": "Cs2Ag2TiS4", "space_group": "P4_2/mcm", "property": "relaxed structure and ground state", "method": {"name": "BLYP", "program": "dft", "in_general": "The crystal is relaxed with density functional theory in a plane-wave PAW code, using BLYP, a GGA functional, with spin. DFT starts from a learned potential's guess (PET-MAD or PET-OMat) where that lies near the starting structure, and from the starting structure too where the guess goes far. A few collinear magnetic orders are tried wherever a moment survives, and the relaxation keeps the starting symmetry unless such an order lowers it. All this is at 0 K, for perfectly ordered crystals, without zero-point energy, spin–orbit coupling, a Hubbard U or long-range dispersion forces."}, "structure": {"cell": {"a": 6.286, "c": 14.388}, "sites": [["Cs", "4i", 0.2628, 0.2628, 0], ["Ag", "4e", 0, 0.5, 0.25], ["Ti", "2b", 0, 0, 0.25], ["S", "8o", 0.2091, 0.2091, 0.347]], "relaxed_in": "BLYP", "starting_structure": "a measured one from the Crystallography Open Database", "before_relaxation": {"space_group": "P4_2/mcm", "cell": {"a": 6.024, "c": 13.566}, "sites": [["Cs", "4i", 0.2714, 0.2714, 0], ["Ag", "4e", 0, 0.5, 0.25], ["Ti", "2b", 0, 0, 0.25], ["S", "8o", 0.2148, 0.2148, 0.3519]]}}, "values": {"volume_Å3_per_atom": 31.59, "density_g_per_cm3": 3.84, "formation_energy_eV_per_atom": -1.098, "band_gap_eV": 1.72, "least_direct_gap_eV": 1.87, "magnetic_order": "none"}, "measured": ["Measured at 153 K: a = 6.024 Å and c = 13.566 Å (Huang and Ibers, Inorganic Chemistry, 2001; COD 4319682). The relaxed volume is 15.5% larger. In the measured cell, the relaxed fractional coordinates put every atom within 0.09 Å of its measured place."], "notes_on_the_results": {"notes": ["Relaxed Cs₂Ag₂TiS₄: space group P4_2/mcm, 18 atoms in the primitive cell, 31.59 Å³ per atom, 3.84 g/cm³", "Neighbours: Cs has 8 S (4 at 3.71 and 4 at 4.00 Å) [CsS₈ cube]. Ag has 4 S at 2.65 Å and 2 Ti at 3.14 Å [AgS₄ tetrahedron, angles 93 to 120°]. Ti has 4 S at 2.32 Å and 4 Ag at 3.14 Å [TiS₄ tetrahedron]. S has 1 Ti at 2.32 Å, 2 Ag at 2.65 Å and 4 Cs (2 at 3.71 and 2 at 4.00 Å).", "Formation energy: −1.098 eV per atom, from bcc Cs (space group Im-3m), fcc Ag (space group Fm-3m), hcp Ti (space group P6_3/mmc) and orthorhombic S₈ (space group Fddd).", "Magnetism: no moments survive from a start with parallel spins.", "Band gap (BLYP): 1.72 eV, indirect, from M to Γ. The least direct gap is 1.87 eV, at M."]}, "run_times": {"this_calculation": ["BLYP single point, 2 runs (18 atoms): 10 s (18 k-points, spin-polarised) and 11 s (72 k-points) on 4 vCPUs (AMD EPYC).", "BLYP relaxation (18 atoms, 18 k-points, 6 steps): 12 s on 4 vCPUs (AMD EPYC).", "BLYP single point with band energies, 2 runs (18 atoms, 16 k-points): 8 s (bands at 11 k-points) and 13 s (bands at 30 k-points) on 4 vCPUs (AMD EPYC).", "Together these used 3.6 vCPU-minutes."]}}